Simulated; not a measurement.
{"formula": "RbGa3(SeO3)2F6", "space_group": "P6_3mc", "property": "infrared spectrum", "method": {"name": "r²SCAN, from the harmonic vibrations at Γ and the Born charges", "program": "dft", "known_error": "In our tests of r²SCAN on 200 measured infrared and Raman lines of 41 crystals, half of the frequencies were within 1.6% and nine in ten within 7%, soft ones worst, but no intensity was compared with a measurement."}, "notes": ["By symmetry, the optical modes are 18E2, seen in Raman spectra alone; 12A1 + 17E1, seen in both Raman and infrared spectra; and 5A2 + 13B1 + 5B2, seen in neither.", "Only a few kinds of bond are examined in naming a mode's motion, so it may also stretch others.", "The lines are at their harmonic, transverse frequencies. Stability away from Γ wasn't calculated. Intensities are areas, averaged over directions and for a mole of the formula as it's written. A relative one has the largest as 100, and is null where symmetry forbids the line. Brackets give the direction of the field that is absorbed. Only the main shares of the kinetic energy are given.", "The remaining notes are on the crystal's structure and ground state.", "The gap in r²SCAN is typically 20 to 30% too narrow, by our tests."], "values": {"infrared_active_lines": 29, "strongest_line_cm-1": 758, "its_intensity_km_per_mol": 2341, "total_intensity_km_per_mol": 6839, "highest_polar_longitudinal_frequency_cm-1": 901, "lines": [{"frequency_cm-1": 37, "symmetry": "E2", "relative_intensity": null, "raman_active": true, "kinetic_energy": "Rb 35%, Ga 24%, Se 16%"}, {"frequency_cm-1": 44, "symmetry": "A1 (∥ c)", "relative_intensity": 1, "raman_active": true, "kinetic_energy": "Rb 87%"}, {"frequency_cm-1": 45, "symmetry": "E2", "relative_intensity": null, "raman_active": true, "kinetic_energy": "Rb 64%, Ga 16%"}, {"frequency_cm-1": 46, "symmetry": "E1 (⊥ c)", "relative_intensity": 3, "raman_active": true, "kinetic_energy": "Rb 86%"}, {"frequency_cm-1": 53, "symmetry": "B1", "relative_intensity": null, "raman_active": false, "kinetic_energy": "Rb 100%"}, {"frequency_cm-1": 60, "symmetry": "A2", "relative_intensity": null, "raman_active": false, "kinetic_energy": "O 60%, Ga 31%"}, {"frequency_cm-1": 63, "symmetry": "B1", "relative_intensity": null, "raman_active": false, "kinetic_energy": "Ga 37%, Se 28%, F 19%"}, {"frequency_cm-1": 91, "symmetry": "B2", "relative_intensity": null, "raman_active": false, "kinetic_energy": "O 47%, Ga 43%"}, {"frequency_cm-1": 111, "symmetry": "E1 (⊥ c)", "relative_intensity": 0, "raman_active": true, "kinetic_energy": "Ga 35%, Se 28%, F 23%"}, {"frequency_cm-1": 117, "symmetry": "E2", "relative_intensity": null, "raman_active": true, "kinetic_energy": "Ga 34%, Se 29%, F 26%"}, {"frequency_cm-1": 123, "symmetry": "E2", "relative_intensity": null, "raman_active": true, "kinetic_energy": "Se 54%, O 36%"}, {"frequency_cm-1": 135, "symmetry": "E1 (⊥ c)", "relative_intensity": 0, "raman_active": true, "kinetic_energy": "Se 41%, O 28%, F 20%"}, {"frequency_cm-1": 144, "symmetry": "E1 (⊥ c)", "relative_intensity": 0, "raman_active": true, "kinetic_energy": "Ga 32%, F 28%, O 23%"}, {"frequency_cm-1": 145, "symmetry": "E2", "relative_intensity": null, "raman_active": true, "kinetic_energy": "Ga 40%, F 39%, O 17%"}, {"frequency_cm-1": 148, "symmetry": "B2", "relative_intensity": null, "raman_active": false, "kinetic_energy": "O 88%"}, {"frequency_cm-1": 154, "symmetry": "E1 (⊥ c)", "relative_intensity": 0, "raman_active": true, "kinetic_energy": "F 88%"}, {"frequency_cm-1": 155, "symmetry": "E2", "relative_intensity": null, "raman_active": true, "kinetic_energy": "F 88%"}, {"frequency_cm-1": 169, "symmetry": "A2", "relative_intensity": null, "raman_active": false, "kinetic_energy": "O 56%, Ga 43%"}, {"frequency_cm-1": 182, "symmetry": "A2", "relative_intensity": null, "raman_active": false, "kinetic_energy": "O 81%, Ga 19%"}, {"frequency_cm-1": 188, "symmetry": "B2", "relative_intensity": null, "raman_active": false, "kinetic_energy": "O 61%, Ga 39%"}, {"frequency_cm-1": 201, "symmetry": "E1 (⊥ c)", "relative_intensity": 35, "raman_active": true, "kinetic_energy": "Ga 61%, O 22%"}, {"frequency_cm-1": 202, "symmetry": "E2", "relative_intensity": null, "raman_active": true, "kinetic_energy": "Ga 55%, O 21%, F 17%"}, {"frequency_cm-1": 211, "symmetry": "E1 (⊥ c)", "relative_intensity": 0, "raman_active": true, "kinetic_energy": "F 72%, Ga 16%"}, {"frequency_cm-1": 214, "symmetry": "E2", "relative_intensity": null, "raman_active": true, "kinetic_energy": "F 66%, Ga 21%"}, {"frequency_cm-1": 222, "symmetry": "A1 (∥ c)", "relative_intensity": 5, "raman_active": true, "kinetic_energy": "F 70%, Se 16%"}, {"frequency_cm-1": 227, "symmetry": "B1", "relative_intensity": null, "raman_active": false, "kinetic_energy": "F 67%, Se 20%"}, {"frequency_cm-1": 232, "symmetry": "B1", "relative_intensity": null, "raman_active": false, "kinetic_energy": "F 44%, Se 40%"}, {"frequency_cm-1": 233, "symmetry": "A1 (∥ c)", "relative_intensity": 0, "raman_active": true, "kinetic_energy": "F 77%, Se 16%"}, {"frequency_cm-1": 242, "symmetry": "A1 (∥ c)", "relative_intensity": 0, "raman_active": true, "kinetic_energy": "Se 70%, F 22%"}, {"frequency_cm-1": 245, "symmetry": "B1", "relative_intensity": null, "raman_active": false, "kinetic_energy": "F 51%, Se 42%"}, {"frequency_cm-1": 248, "symmetry": "E2", "relative_intensity": null, "raman_active": true, "kinetic_energy": "F 76%, O 17%"}, {"frequency_cm-1": 249, "symmetry": "E1 (⊥ c)", "relative_intensity": 0, "raman_active": true, "kinetic_energy": "F 80%, O 15%"}, {"frequency_cm-1": 257, "symmetry": "B1", "relative_intensity": null, "raman_active": false, "kinetic_energy": "F 60%, Ga 26%"}, {"frequency_cm-1": 263, "symmetry": "A1 (∥ c)", "relative_intensity": 0, "raman_active": true, "kinetic_energy": "F 60%, Ga 25%"}, {"frequency_cm-1": 320, "symmetry": "A1 (∥ c)", "relative_intensity": 0, "raman_active": true, "kinetic_energy": "F 96%"}, {"frequency_cm-1": 323, "symmetry": "B1", "relative_intensity": null, "raman_active": false, "kinetic_energy": "F 95%"}, {"frequency_cm-1": 328, "symmetry": "E2", "relative_intensity": null, "raman_active": true, "kinetic_energy": "O 69%, F 17%"}, {"frequency_cm-1": 337, "symmetry": "E1 (⊥ c)", "relative_intensity": 0, "raman_active": true, "kinetic_energy": "O 68%"}, {"frequency_cm-1": 353, "symmetry": "E2", "relative_intensity": null, "raman_active": true, "kinetic_energy": "O 57%, F 21%"}, {"frequency_cm-1": 355, "symmetry": "E1 (⊥ c)", "relative_intensity": 0, "raman_active": true, "kinetic_energy": "O 61%, F 19%"}, {"frequency_cm-1": 357, "symmetry": "A1 (∥ c)", "relative_intensity": 0, "raman_active": true, "kinetic_energy": "Ga 67%, Se 24%"}, {"frequency_cm-1": 361, "symmetry": "B1", "relative_intensity": null, "raman_active": false, "kinetic_energy": "Ga 67%, Se 25%"}, {"frequency_cm-1": 375, "symmetry": "A1 (∥ c)", "relative_intensity": 18, "raman_active": true, "kinetic_energy": "Ga 53%, F 36%"}, {"frequency_cm-1": 375, "symmetry": "E1 (⊥ c)", "relative_intensity": 29, "raman_active": true, "kinetic_energy": "Ga 56%, F 32%"}, {"frequency_cm-1": 377, "symmetry": "E2", "relative_intensity": null, "raman_active": true, "kinetic_energy": "Ga 51%, F 26%, O 18%"}, {"frequency_cm-1": 391, "symmetry": "E2", "relative_intensity": null, "raman_active": true, "kinetic_energy": "O 71%, F 27%"}, {"frequency_cm-1": 392, "symmetry": "E1 (⊥ c)", "relative_intensity": 1, "raman_active": true, "kinetic_energy": "O 72%, F 26%"}, {"frequency_cm-1": 394, "symmetry": "B2", "relative_intensity": null, "raman_active": false, "kinetic_energy": "F 99%"}, {"frequency_cm-1": 394, "symmetry": "A2", "relative_intensity": null, "raman_active": false, "kinetic_energy": "F 99%"}, {"frequency_cm-1": 408, "symmetry": "B1", "relative_intensity": null, "raman_active": false, "kinetic_energy": "F 51%, Ga 36%"}, {"frequency_cm-1": 449, "symmetry": "E1 (⊥ c)", "relative_intensity": 10, "raman_active": true, "kinetic_energy": "O 55%, Ga 25%"}, {"frequency_cm-1": 457, "symmetry": "E2", "relative_intensity": null, "raman_active": true, "kinetic_energy": "O 48%, Ga 24%, F 20%"}, {"frequency_cm-1": 478, "symmetry": "E2", "relative_intensity": null, "raman_active": true, "kinetic_energy": "F 63%, O 28%"}, {"frequency_cm-1": 480, "symmetry": "E1 (⊥ c)", "relative_intensity": 14, "raman_active": true, "kinetic_energy": "F 65%, O 26%"}, {"frequency_cm-1": 492, "symmetry": "E1 (⊥ c)", "relative_intensity": 34, "raman_active": true, "kinetic_energy": "F 76%, O 16%"}, {"frequency_cm-1": 493, "symmetry": "E2", "relative_intensity": null, "raman_active": true, "kinetic_energy": "F 72%, O 19%"}, {"frequency_cm-1": 502, "symmetry": "A2", "relative_intensity": null, "raman_active": false, "kinetic_energy": "F 90%"}, {"frequency_cm-1": 502, "symmetry": "B2", "relative_intensity": null, "raman_active": false, "kinetic_energy": "F 89%"}, {"frequency_cm-1": 509, "symmetry": "A1 (∥ c)", "relative_intensity": 14, "raman_active": true, "kinetic_energy": "O 89%"}, {"frequency_cm-1": 514, "symmetry": "A1 (∥ c)", "relative_intensity": 0, "raman_active": true, "kinetic_energy": "O 92%"}, {"frequency_cm-1": 516, "symmetry": "B1", "relative_intensity": null, "raman_active": false, "kinetic_energy": "O 91%"}, {"frequency_cm-1": 540, "symmetry": "B1", "relative_intensity": null, "raman_active": false, "kinetic_energy": "O 85%"}, {"frequency_cm-1": 758, "symmetry": "E1 (⊥ c)", "relative_intensity": 100, "raman_active": true, "kinetic_energy": "O 85%", "motion": "stretches Se–O"}, {"frequency_cm-1": 768, "symmetry": "E2", "relative_intensity": null, "raman_active": true, "kinetic_energy": "O 84%", "motion": "stretches Se–O"}, {"frequency_cm-1": 790, "symmetry": "E2", "relative_intensity": null, "raman_active": true, "kinetic_energy": "O 77%", "motion": "stretches Se–O"}, {"frequency_cm-1": 799, "symmetry": "E1 (⊥ c)", "relative_intensity": 0, "raman_active": true, "kinetic_energy": "O 77%", "motion": "stretches Se–O"}, {"frequency_cm-1": 861, "symmetry": "A1 (∥ c)", "relative_intensity": 0, "raman_active": true, "kinetic_energy": "O 92%", "motion": "stretches Se–O"}, {"frequency_cm-1": 873, "symmetry": "A1 (∥ c)", "relative_intensity": 23, "raman_active": true, "kinetic_energy": "O 90%", "motion": "stretches Se–O"}, {"frequency_cm-1": 875, "symmetry": "B1", "relative_intensity": null, "raman_active": false, "kinetic_energy": "O 90%", "motion": "stretches Se–O"}, {"frequency_cm-1": 887, "symmetry": "B1", "relative_intensity": null, "raman_active": false, "kinetic_energy": "O 91%", "motion": "stretches Se–O"}]}, "structure": {"cell": {"a": 7.181, "c": 11.737}, "sites": [["Rb", "2b", "1/3", "2/3", 0.0051], ["Ga", "6c", 0.1662, 0.8338, 0.305], ["Se", "2a", 0, 0, 0.0891], ["Se", "2b", "1/3", "2/3", 0.5224], ["O", "6c", 0.1244, 0.8756, 0.1507], ["O", "6c", 0.2092, 0.7908, 0.4615], ["F", "6c", 0.1283, 0.8717, 0.8457], ["F", "6c", 0.46, 0.54, 0.2679]], "relaxed_in": "r²SCAN", "starting_structure": "a measured one from the Crystallography Open Database"}, "ground_state": {"method": "r²SCAN", "program": "dft", "energy_above_hull_meV_per_atom": 0, "magnetic_order": "none"}, "notes_on_the_results": {"notes": ["The Born charges, as means over directions and each element's atoms, are 1.29 for Rb, 3.19 for Ga, 2.67 for Se, −1.51 for O and −1.19 for F. A line's dipole needn't follow from the mean Born charges, since their principal values run from 2.77 to 3.98 for Ga, from 1.35 to 3.27 for Se, from −2.65 to −0.83 for O and from −1.91 to −0.66 for F."]}, "run_times": {"this_property": ["r²SCAN DFPT Γ-point phonons, permittivity and Born charges with their ground state (36 atoms, 32 k-points, further k-points of its own for the field's response): 2.2 min on 16 vCPUs (Intel Xeon)."]}}